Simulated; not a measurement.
{"formula": "CsSb(PO4)2", "space_group": "P-3", "property": "refractive index and optical absorption", "method": {"name": "r²SCAN by independent particles, moved to HSE06's gap, without excitons, local fields, phonons or spin–orbit coupling", "program": "dft", "known_error": "In our tests on 54 crystals with direct gaps over 1.2 eV, it missed the refractive index measured below the gap by 3% on average, while Abbe numbers were about a quarter too high, and absorption near the edge was often only half the measured."}, "notes": ["If p, d or f levels of Sb form a band edge, spin–orbit coupling mixes them, which can brighten a weak or forbidden transition, though not one that parity forbids, and can shrink the spread between polarisations.", "Coordinates of k are in the reciprocal axes of the conventional cell.", "The remaining notes are on the crystal's structure and ground state.", "The gap in r²SCAN is typically 20 to 30% too narrow, by our tests."], "values": {"refractive_index_at_long_wavelengths": 1.62, "electronic_permittivity": 2.62, "refractive_index_at_589_nm": 1.64, "refractive_index_at_589_nm_by_polarisation": {"across c": 1.62, "along c": 1.67}, "birefringence_at_long_wavelengths": 0.043, "birefringence_at_589_nm": 0.049, "abbe_number": 55, "onset_of_direct_absorption_at_1_per_μm_eV": 5.56, "onset_above_band_gap_eV": 0.32, "onset_of_direct_absorption_at_10_per_μm_eV": 5.87, "direct_absorption_at_589_nm_per_μm": 0, "efficiency_of_an_ideal_solar_cell_0.5_μm_thick_by_direct_absorption_percent": 0.0}, "structure": {"cell": {"a": 4.851, "c": 9.269}, "sites": [["Cs", "1a", 0, 0, 0], ["Sb", "1b", 0, 0, 0.5], ["P", "2d", "1/3", "2/3", 0.3123], ["O", "2d", "1/3", "2/3", 0.1528], ["O", "6g", 0.0551, 0.3498, 0.3745]], "relaxed_in": "r²SCAN", "starting_structure": "a measured one from the Crystallography Open Database"}, "ground_state": {"method": "r²SCAN", "program": "dft", "energy_above_hull_meV_per_atom": 0, "magnetic_order": "none"}, "notes_on_the_results": {"notes": ["Every transition is moved up by 1.15 eV, which makes the least direct gap 5.37 eV, as in HSE06. The band gap in HSE06 is 5.24 eV, and without phonons nothing is absorbed between the two.", "The transition across r²SCAN's least direct gap, at a point near k = (0, 0, 0.33), is weak: its Kane energy 2|p|²/m is 0.03 eV, as a mean over polarisations (0.04 across c and 0.00 along c). That is summed over the 2 transitions within about 0.03 eV of the lowest. The first transition at that point whose mean Kane energy is 1 eV or more lies 1.62 eV higher.", "Some polarisation reaches 1 per μm at 5.48 eV, and at 5.68 eV all of them do, a spread of 0.20 eV. By axis, it is first reached at 5.68 eV across c and 5.48 eV along c.", "Up to 12 eV, the mean ε₂, smoothed, has peaks of 2.0 at 6.0 eV, 1.6 at 7.0 eV, 1.3 at 7.7 eV and 2.1 at 10.2 eV.", "The onsets share the error of HSE06's gap. In our tests on crystals other than halides to which it gave 4 to 6 eV, HSE06 missed 14 measured band gaps by 0.4 eV on average, nearly always too narrow, and 28 edges of absorption by as much, either way."]}, "run_times": {"this_property": ["HSE06 single point with band energies (12 atoms, 32 k-points, bands at 1 k-point): 11 s on 16 vCPUs (AMD EPYC).", "r²SCAN single point with independent-particle optics, 2 runs (12 atoms, 108 k-points): 11 s (1 k-point for the optics, 23 empty bands) and 7.8 min (40 empty bands) on 4 vCPUs (AMD EPYC).", "Together these used 35 vCPU-minutes."]}}